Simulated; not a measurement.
{"formula": "YNbPt2Sn2", "space_group": "Pmn2_1", "property": "Seebeck coefficient against doping and temperature", "of": {"carriers": "holes"}, "method": {"name": "Boltzmann equation at a constant relaxation time, on r²SCAN's bands with spin–orbit coupling", "program": "The DFT code and BoltzTraP2 26.3.1", "known_error": "In our tests on 18 doped crystals with gaps under 1 eV in r²SCAN, it missed 76 measured coefficients by 24 μV/K in the median, and nine in ten by under 100. Our checks add no k-points between the lines that a note describes, so a value can occasionally be off by several times what they show, above all where many bands cross near an edge, as in a supercell."}, "notes": ["In an intermetallic compound of a transition metal, HSE06 can make the gap far too wide.", "The undoped values hang on the gap, and the coefficient above all on the assumption that electrons and holes have the same relaxation time. At 300 K they hold only for a perfect crystal, since a real one's defects can outnumber so few carriers.", "Each mass is that of one parabolic band with as many holes and the same conductivity or Seebeck coefficient. Those are of the holes alone, and count the undoped crystal's own among them.", "While one sign of carrier conducts, the coefficient depends on how the relaxation time changes with energy, and not on its length. The second set of values has scattering in proportion to the density of states, which in doped crystals missed measurements by more, nearly always falling short, and sometimes had the wrong sign.", "The highest power factor is sought among the dopings of 10¹⁷ to 10²¹ per cm³ that give the coefficient the carriers' own sign, and leave the Fermi level within 0.5 eV of the gap.", "Doping only moves the Fermi level in the static crystal's bands, which is crude at 10²¹ per cm³. Phonon drag and polarons are left out, and whether the crystal can be so doped or so heated isn't calculated.", "The remaining notes are on the crystal's structure and ground state.", "In an intermetallic compound, boride, carbide or silicide of a transition metal, the gap in r²SCAN can be too wide as well as too narrow."], "caution": "Some of these results are doubtful; see the notes after them.", "values": {"net_doping_per_cm3": [1e+18, 1e+19, 1e+20, 1e+21], "seebeck_coefficient_microvolt_per_K": {"300 K": [554, 356, 164, 38], "600 K": [482, 429, 236, 81], "900 K": [-27, 269, 286, 123]}, "seebeck_coefficient_with_scattering_by_density_of_states_microvolt_per_K": {"300 K": [521, 325, 140, 2], "600 K": [443, 391, 197, 22], "900 K": [-9, 243, 233, 52]}, "seebeck_coefficient_by_axis_microvolt_per_K": {"a": {"300 K": [553, 355, 162, 25], "600 K": [530, 422, 227, 73], "900 K": [97, 330, 281, 124]}, "b": {"300 K": [559, 366, 223, 94], "600 K": [366, 536, 348, 131], "900 K": [-72, 274, 366, 157]}, "c": {"300 K": [556, 358, 168, 46], "600 K": [396, 435, 244, 82], "900 K": [-180, 160, 284, 110]}}, "conductivity_over_relaxation_time_1e18_per_ohm_m_s": {"300 K": [0.025, 0.25, 2.4, 16], "600 K": [0.025, 0.21, 2.0, 14], "900 K": [0.2, 0.25, 1.7, 13]}, "conductivity_over_relaxation_time_by_axis_1e18_per_ohm_m_s": {"a": {"300 K": [0.053, 0.53, 5.0, 27], "600 K": [0.049, 0.42, 4.0, 25], "900 K": [0.31, 0.46, 3.2, 23]}, "b": {"300 K": [0.0013, 0.013, 0.12, 4.2], "600 K": [0.0028, 0.02, 0.21, 3.8], "900 K": [0.037, 0.042, 0.27, 3.3]}, "c": {"300 K": [0.021, 0.21, 2.0, 15], "600 K": [0.023, 0.18, 1.8, 14], "900 K": [0.24, 0.26, 1.5, 12]}}, "undoped_seebeck_coefficient_microvolt_per_K": {"300 K": -144, "600 K": -88, "900 K": -73}, "undoped_seebeck_coefficient_with_scattering_by_density_of_states_microvolt_per_K": {"300 K": -343, "600 K": -98, "900 K": -49}, "undoped_seebeck_coefficient_by_axis_microvolt_per_K": {"a": {"300 K": 265, "600 K": 107, "900 K": 53}, "b": {"300 K": -993, "600 K": -367, "900 K": -116}, "c": {"300 K": -496, "600 K": -284, "900 K": -219}}, "undoped_conductivity_over_relaxation_time_1e18_per_ohm_m_s": {"300 K": 1.2e-05, "600 K": 0.015, "900 K": 0.2}, "undoped_conductivity_over_relaxation_time_by_axis_1e18_per_ohm_m_s": {"a": {"300 K": 1.8e-05, "600 K": 0.023, "900 K": 0.3}, "b": {"300 K": 2.9e-06, "600 K": 0.003, "900 K": 0.038}, "c": {"300 K": 1.4e-05, "600 K": 0.019, "900 K": 0.25}}, "undoped_carriers_of_each_sign_per_cm3": {"300 K": 210000000000000.0, "600 K": 3.2e+17, "900 K": 5e+18}, "fermi_level_below_the_valence_band_top_eV": {"300 K": [-0.11, -0.04, 0.03, 0.2], "600 K": [-0.26, -0.15, -0.02, 0.18], "900 K": [-0.32, -0.26, -0.08, 0.15]}, "conductivity_mass_in_electron_masses": {"300 K": [1.1, 1.1, 1.2, 1.8], "600 K": [1.4, 1.4, 1.4, 2.0], "900 K": [1.6, 1.6, 1.7, 2.2]}, "seebeck_mass_in_electron_masses": {"300 K": [1.6, 1.6, 1.5, 1.3], "600 K": [1.4, 1.4, 1.4, 1.4], "900 K": [1.5, 1.5, 1.5, 1.5]}, "highest_power_factor_over_relaxation_time_1e10_W_per_m_K2_s": {"300 K": 6.4, "600 K": 13, "900 K": 20}, "doping_at_that_power_factor_per_cm3": {"300 K": 1e+20, "600 K": 2e+20, "900 K": 6e+20}, "seebeck_coefficient_at_that_power_factor_microvolt_per_K": {"300 K": 167, "600 K": 166, "900 K": 157}, "gap_of_these_bands_eV": 0.64}, "structure": {"cell": {"a": 4.521, "b": 9.077, "c": 6.426}, "sites": [["Y", "2a", 0, 0.1232, 0], ["Nb", "2a", 0, 0.6225, 0.0083], ["Pt", "2a", 0, 0.3892, 0.2689], ["Pt", "2a", 0, 0.8545, 0.2358], ["Sn", "2a", 0, 0.1292, 0.4931], ["Sn", "2a", 0, 0.6243, 0.5191]], "relaxed_in": "r²SCAN", "starting_structure": "a calculated one from the Open Quantum Materials Database"}, "ground_state": {"method": "r²SCAN", "program": "dft", "energy_above_hull_meV_per_atom": 0, "magnetic_order": "none"}, "notes_on_the_results": {"notes": ["The undoped crystal's own electrons and holes change the coefficient by 10 μV/K or more up to 10¹⁸ per cm³ at 600 K and up to 10¹⁹ at 900 K, and the second set's often at heavier doping and lower temperature too. Those values, of which some even have their sign reversed, hang on the gap, and on giving electrons and holes the same relaxation time. HSE06 gives these bands a gap of 0.93 eV.", "The bands have a gap of 0.64 eV, against a gap of 0.68 eV without spin–orbit coupling.", "Within 0.3 eV of their top, the valence bands have maxima at Γ (one valley) and at Γ (one valley, 0.17 eV lower).", "The sums count the calculated bands' states within 1.2 eV of the band edges, with BoltzTraP2's limit on the Fermi function's argument (fd._FD_XMAX) set to 60. For the second set, our script finds the mean squared velocity at each energy in bins of 0.005 meV, on up to eight randomly shifted k-meshes.", "BoltzTraP2 interpolated the bands from 729 k-points that symmetry leaves distinct, and misses further points near the edges by about 1 meV. The crystal's lattice planes lie up to 9.1 Å apart, so each k-point near a band edge was put on a line of 16 across the zone, at right angles to those planes. As a check, the sums were repeated with lines of half as many, and with a Fourier series that is smoother from one line to the next, each time with other random shifts. That changes the given tables of Seebeck coefficients and conductivities by 3% or less, with a coefficient's size taken as at least 86 μV/K and at most 500.", "The values without an axis are for grains of all orientations side by side. It can conduct under 5% as well along b as it does at best, so the coefficient there is of little use, and a few carriers of the other sign can set it."]}, "run_times": {"this_property": ["r²SCAN+SOC single point with band energies, 3 runs (12 atoms, 80 k-points): from 37 s (bands at 36 k-points) to 79 s (bands at 101 k-points) on 16 vCPUs (AMD EPYC), summing to 3.1 min.", "r²SCAN+SOC single point with band energies, 3 runs (12 atoms, 80 k-points, bands at 176 k-points): 3.6 to 4.6 min each on 16 vCPUs (Intel Xeon), summing to 12 min.", "BoltzTraP2, band interpolation and Boltzmann transport, 3 runs (12 atoms, 28 bands): from 29 s (388 irreducible k-points) to 33 s (729 irreducible k-points) on 4 vCPUs (Intel Xeon), summing to 94 s.", "BoltzTraP2, band interpolation and search for valleys (12 atoms, 28 bands, 207 irreducible k-points): 4 s on 4 vCPUs (AMD EPYC).", "Together these used 4.2 vCPU-hours."]}}